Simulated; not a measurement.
{"material": "amorphous Si₈₀Al₂₀ oxynitride with 71% N", "family": "silicate glasses and oxynitrides", "design": {"base": "Si", "second": "Al", "second_percent": 20, "third": null, "third_percent": 0, "fourth": null, "fourth_percent": 0, "nitrogen": 71}, "nominal_atomic_percent": {"Al": 8.33, "N": 41.44, "O": 16.93, "Si": 33.3}, "method": "One cell of this glass, which learned potentials quenched from the melt and DFT then relaxed. One cell's values scatter about the glass's. Springs kept the hot anions from pairing. So fast a quench leaves more disorder than a real glass has, and the composition may really crystallise or unmix. VASP then calculated the cells in r²SCAN+rVV10 at one k-point, without spin. A cell counts as relaxed if no force is over 0.15 eV/Å. A learned potential proposes how the ions follow a strain or a field, and directions in which it slides are pinned. That can leave one cell's modulus a fifth too high. The moduli are Voigt's averages, an upper bound. Neighbours are counted within 1.32 times the cation's usual distance to its three nearest anions, and their means are over the cations. The mean bond length averages each kind of bond's median. The formation energy is from the elements' crystals and molecules, whose runs had their own cutoff and k-meshes, with no correction. The electrons' responses are plain r²SCAN's. The spectrum is of independent electrons on a finer mesh, with the empty bands raised by HSE06's shift. Tauc's line is fitted where α is 30,000 to 200,000 per cm, and no gap is given where it ends well below the cells' lowest transitions. The index is at 633 nm, from ε∞ in a finite field, with that spectrum's dispersion.", "check_against_measurements": {"summary": "Against measurements on dense films and bulk glasses of oxides and oxynitrides, this method's mean error, and its root-mean-square error in a change, were: density 1% low and 5% (45 cases); Young's modulus 18% low and 21% (29 cases); index 1% high and 3% (34 cases); dielectric constant κ 3% low and 37% (76 cases); Tauc gap 13% low and 23% (31 cases, and 1 with no value). Over amorphous materials of all sorts, they were 1% high and 2% for 50 bond lengths, and 1% high and 13% for 53 coordination numbers. No formation energy or thermal conductivity was compared.", "properties": {"density": {"bar": "met", "least_change_taken_as_resolved": "12%"}, "Young's modulus": {"bar": "missed, with an error in a change of 21% (23% among films), against a bar of 11% and 64% for predicting no change", "least_change_taken_as_resolved": "26%"}, "refractive index": {"bar": "missed, with an error in a change of 4.1% among films, against a bar of 3.5% and 19% for predicting no change", "least_change_taken_as_resolved": "7%"}, "dielectric constant κ": {"bar": "missed, with an error in a change of 37% (45% among films), against a bar of 15% and 90% for predicting no change", "least_change_taken_as_resolved": "45%"}, "Tauc gap": {"bar": "missed, with an error in a change of 23%, against a bar of 9% and 39% for predicting no change", "least_change_taken_as_resolved": "26%"}, "mean bond length": {"bar": "missed, with an error in a change of 2.7% among films, against a bar of 2% and 22% for predicting no change", "least_change_taken_as_resolved": "4%"}, "mean coordination number": {"bar": "missed, with an error in a change of 13% (15% among films), against a bar of 10% and 69% for predicting no change", "least_change_taken_as_resolved": "17%"}}}, "atoms_in_the_cell": {"Al": 8, "N": 42, "O": 17, "Si": 34}, "density_g_per_cm3": 3.119, "youngs_modulus_gpa": 243.461, "mean_coordination": 4.071, "mean_bond_length_angstrom": 1.755, "formation_energy_ev_per_atom": -1.595, "static_dielectric_constant": 8.605, "refractive_index": 1.959, "tauc_gap_ev": 5.091, "bulk_modulus_gpa": 156.262, "shear_modulus_gpa": 98.144, "electronic_dielectric_constant": 3.743, "hse06_gap_between_levels_at_gamma_ev": 4.521, "failures": [], "structure_from_the_learned_potential": {"cubic_cell_side_angstrom": 10.275, "positions_angstrom": {"Al": [[1.538, 0.398, 1.25], [8.42, 0.443, 1.407], [4.189, 4.759, 6.095], [9.56, 6.198, 1.041], [9.348, 5.938, 8.557], [7.805, 6.759, 4.295], [6.609, 5.649, 1.953], [10.079, 4.573, 4.771]], "N": [[6.197, 3.669, 9.258], [4.965, 9.767, 7.029], [7.362, 2.93, 6.733], [4.849, 8.831, 9.712], [6.265, 3.07, 4.203], [8.325, 6.589, 2.309], [3.701, 4.188, 4.434], [10.23, 0.246, 4.347], [4.734, 8.317, 5.11], [7.646, 7.436, 6.022], [5.113, 7.094, 7.7], [9.118, 7.495, 9.845], [1.268, 8.265, 9.277], [1.673, 1.559, 2.575], [6.137, 0.158, 4.078], [8.789, 4.896, 10.097], [1.869, 1.057, 5.735], [1.013, 6.679, 1.393], [1.211, 1.575, 10.134], [7.281, 8.946, 8.408], [0.629, 6.152, 7.61], [0.722, 3.214, 4.079], [10.193, 9.668, 1.434], [4.496, 9.357, 2.395], [7.395, 9.126, 0.971], [7.459, 3.934, 1.848], [3.278, 6.721, 3.211], [5.931, 5.242, 5.898], [7.564, 10.067, 5.924], [5.74, 1.74, 1.655], [8.15, 1.359, 3.011], [6.169, 7.244, 3.097], [3.794, 3.082, 10.07], [5.779, 1.285, 8.944], [4.483, 2.727, 6.489], [3.468, 6.342, 10.171], [6.397, 6.533, 10.22], [8.722, 1.923, 0.42], [8.46, 8.888, 3.536], [2.51, 4.327, 1.9], [7.647, 5.73, 7.98], [10.129, 8.904, 6.822]], "O": [[3.439, 0.622, 0.471], [9.623, 2.742, 8.518], [9.722, 4.017, 6.369], [10.253, 3.878, 1.603], [5.005, 4.931, 2.03], [1.136, 8.351, 3.53], [2.533, 8.743, 1.04], [9.61, 1.274, 6.6], [0.618, 5.937, 4.055], [2.977, 1.19, 8.173], [1.837, 3.355, 7.184], [4.044, 1.536, 3.803], [2.54, 8.161, 6.906], [9.609, 10.23, 9.224], [1.724, 4.575, 9.456], [3.155, 5.462, 7.244], [8.232, 4.962, 4.625]], "Si": [[5.435, 2.434, 0.027], [2.062, 7.352, 0.248], [9.907, 1.551, 9.57], [5.058, 0.623, 2.875], [4.007, 9.393, 0.787], [3.689, 5.021, 2.957], [7.869, 0.177, 4.23], [2.984, 4.578, 0.246], [6.951, 2.568, 2.698], [7.025, 4.049, 5.383], [1.786, 4.876, 7.828], [6.008, 2.615, 7.783], [9.066, 2.727, 7.014], [1.126, 1.573, 4.19], [1.527, 6.834, 3.062], [7.496, 8.109, 2.322], [4.875, 7.075, 9.428], [1.077, 7.833, 7.583], [5.757, 9.868, 8.535], [10.13, 9.257, 3.183], [0.346, 0.144, 6.04], [5.855, 9.65, 5.551], [2.773, 2.063, 6.829], [4.154, 8.236, 6.725], [1.257, 3.255, 2.445], [7.153, 5.068, 9.428], [10.12, 8.903, 10.039], [6.568, 6.445, 6.917], [8.809, 3.534, 0.917], [8.263, 8.823, 6.861], [4.581, 7.881, 3.463], [7.486, 8.067, 9.884], [2.789, 1.755, 9.672], [4.637, 2.789, 4.638]]}}, "structure_relaxed_by_dft": {"cubic_cell_side_angstrom": 10.264, "positions_angstrom": {"Al": [[1.557, 0.37, 1.25], [8.406, 0.436, 1.403], [4.184, 4.744, 6.094], [9.547, 6.198, 1.034], [9.335, 5.938, 8.547], [7.812, 6.74, 4.28], [6.602, 5.639, 1.953], [10.074, 4.57, 4.764]], "N": [[6.194, 3.664, 9.251], [4.964, 9.758, 7.019], [7.358, 2.933, 6.738], [4.838, 8.825, 9.698], [6.259, 3.06, 4.207], [8.31, 6.579, 2.304], [3.693, 4.172, 4.43], [10.201, 0.247, 4.349], [4.713, 8.327, 5.094], [7.637, 7.426, 6.0], [5.109, 7.094, 7.69], [9.111, 7.492, 9.834], [1.264, 8.249, 9.256], [1.681, 1.536, 2.58], [6.147, 0.148, 4.054], [8.777, 4.895, 10.088], [1.863, 1.044, 5.733], [1.008, 6.684, 1.392], [1.215, 1.557, 10.132], [7.272, 8.938, 8.398], [0.622, 6.148, 7.591], [0.723, 3.206, 4.075], [10.171, 9.661, 1.429], [4.485, 9.337, 2.39], [7.376, 9.119, 0.974], [7.447, 3.926, 1.842], [3.274, 6.709, 3.199], [5.922, 5.236, 5.889], [7.556, 10.061, 5.914], [5.722, 1.747, 1.668], [8.155, 1.362, 3.009], [6.156, 7.226, 3.097], [3.789, 3.094, 10.054], [5.774, 1.285, 8.942], [4.481, 2.72, 6.488], [3.464, 6.345, 10.165], [6.388, 6.536, 10.214], [8.696, 1.915, 0.405], [8.458, 8.87, 3.533], [2.5, 4.323, 1.896], [7.635, 5.732, 7.977], [10.116, 8.891, 6.817]], "O": [[3.466, 0.646, 0.472], [9.64, 2.751, 8.516], [9.717, 4.025, 6.365], [10.251, 3.84, 1.587], [5.004, 4.922, 2.031], [1.145, 8.356, 3.524], [2.508, 8.776, 1.019], [9.589, 1.276, 6.598], [0.611, 5.939, 4.052], [2.975, 1.179, 8.171], [1.839, 3.341, 7.178], [4.037, 1.508, 3.831], [2.537, 8.154, 6.892], [9.604, 10.222, 9.203], [1.709, 4.572, 9.44], [3.156, 5.449, 7.246], [8.226, 4.946, 4.608]], "Si": [[5.427, 2.434, 0.039], [2.057, 7.352, 0.246], [9.902, 1.551, 9.563], [5.045, 0.617, 2.874], [4.006, 9.398, 0.783], [3.682, 5.005, 2.952], [7.881, 0.175, 4.226], [2.971, 4.579, 0.242], [6.948, 2.564, 2.702], [7.018, 4.045, 5.381], [1.773, 4.869, 7.81], [6.002, 2.611, 7.779], [9.063, 2.736, 7.019], [1.126, 1.563, 4.188], [1.528, 6.831, 3.059], [7.477, 8.101, 2.327], [4.87, 7.073, 9.413], [1.076, 7.825, 7.564], [5.754, 9.859, 8.527], [10.12, 9.25, 3.176], [0.336, 0.142, 6.041], [5.846, 9.649, 5.534], [2.774, 2.048, 6.823], [4.153, 8.233, 6.71], [1.261, 3.234, 2.443], [7.14, 5.068, 9.422], [10.113, 8.9, 10.024], [6.56, 6.439, 6.904], [8.796, 3.525, 0.91], [8.245, 8.811, 6.85], [4.571, 7.872, 3.457], [7.476, 8.062, 9.873], [2.786, 1.763, 9.663], [4.632, 2.776, 4.637]]}}, "run_times": ["melt and quench on the learned potential PET-MAD-S 1.6 (with VASP's single points, to correct its pressure), 5 runs (101 to 103 atoms): 7,047 to 7,834 s each on 4 vCPUs (AMD EPYC).", "r²SCAN+rVV10 relaxation in VASP, 6 runs (101 to 103 atoms): 173 to 440 s each on 16 vCPUs (AMD EPYC, Intel Xeon).", "r²SCAN response to a field in VASP, 4 runs (101 to 103 atoms): 384 to 820 s each on 16 vCPUs (AMD EPYC, Intel Xeon).", "r²SCAN+rVV10 force constants in VASP, 4 runs (101 to 103 atoms): 318 to 781 s each on 16 vCPUs (AMD EPYC, Intel Xeon).", "r²SCAN+rVV10 elastic constants in VASP, 6 runs (101 to 103 atoms): 555 to 889 s each on 16 vCPUs (AMD EPYC, Intel Xeon).", "HSE06 levels in VASP, 4 runs (101 to 103 atoms): 107 to 156 s each on 16 vCPUs (AMD EPYC).", "r²SCAN optical spectrum in VASP, 4 runs (101 to 103 atoms): 425 to 546 s each on 16 vCPUs (AMD EPYC).", "melt and quench on the learned potential PET-MAD-S 1.6 (101 atoms): 3,283 s on 4 vCPUs (Intel Xeon)."]}